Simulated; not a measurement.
{"formula": "Pb3O2(CO3)", "space_group": "Pnma", "property": "effective masses", "method": {"name": "r²SCAN+rVV10 without spin–orbit coupling or phonons, as the bare bands' conductivity masses, averaged over each edge's carriers at 300 K", "program": "The DFT code and BoltzTraP2 26.3.1", "known_error": "Without spin–orbit coupling, masses in compounds of Tl, Pb, Bi, Po or At can be far off, and in our tests on two lead chalcogenides were about four times the measured ones or more."}, "notes": ["A carrier's mass is the harmonic mean over directions.", "The distance to the next band is the least at one k-point, among the states within 0.1 eV of the edge.", "Spin–orbit coupling on its heavy atoms can change the masses markedly.", "Coordinates of k are in the reciprocal axes of the conventional cell.", "The remaining notes are on the crystal's structure and ground state.", "The gap in r²SCAN+rVV10 is typically 20 to 30% too narrow, by our tests.", "With spin–orbit coupling a gap in r²SCAN+rVV10 is usually too narrow, so it needn't be nearer the real one than the gap without."], "caution": "The crystal's structure or ground state is in some doubt; see the notes after the results.", "values": {"electron_mass_mₑ": 0.67, "electron_masses_by_direction_mₑ": {"along b": 0.51, "along c": 0.75, "along a": 0.88}, "electron_density_of_states_mass_mₑ": 1.1, "effective_density_of_conduction_states_at_300_K_per_cm3": 2.9e+19, "conduction_bottom_at": "near k = (0, 0, 0.31)", "distance_to_the_next_conduction_band_eV": 0.0, "hole_mass_mₑ": 2.1, "hole_masses_by_direction_mₑ": {"along b": 1.4, "along a": 1.7, "along c": 7.0}, "hole_density_of_states_mass_mₑ": 5.0, "effective_density_of_valence_states_at_300_K_per_cm3": 2.8e+20, "valence_top_at": "near k = (0, 0.5, 0.17)", "distance_to_the_next_valence_band_eV": 0.0}, "structure": {"cell": {"a": 22.037, "b": 9.07, "c": 5.716}, "sites": [["Pb", "4c", 0.072, 0.25, 0.2079], ["Pb", "4c", 0.1857, 0.25, 0.7056], ["Pb", "8d", 0.0689, 0.5237, 0.709], ["Pb", "8d", 0.1753, 0.5492, 0.2072], ["C", "4c", 0.2949, 0.25, 0.2044], ["C", "4c", 0.4654, 0.25, 0.7327], ["O", "4c", 0.0221, 0.25, 0.7041], ["O", "4c", 0.3546, 0.25, 0.1983], ["O", "8d", 0.0617, 0.626, 0.202], ["O", "8d", 0.1291, 0.0978, 0.9547], ["O", "8d", 0.1288, 0.0984, 0.4579], ["O", "8d", 0.2329, 0.6256, 0.707]], "relaxed_in": "r²SCAN+rVV10", "starting_structure": "a measured one from the Crystallography Open Database"}, "ground_state": {"method": "r²SCAN+rVV10", "program": "dft", "energy_above_hull_meV_per_atom": 9, "magnetic_order": "none"}, "notes_on_the_results": {"notes": ["The remaining notes are on the crystal's structure and ground state.", "The ground state's band edges weren't searched for again with spin–orbit coupling, so its gap with that may be too wide."]}, "run_times": {"this_property": ["r²SCAN+rVV10 single point with band energies, 7 runs (72 atoms, 12 k-points): from 12 s (bands at 2 k-points) to 13 min (bands at 320 k-points) on 16 vCPUs (Intel Xeon), summing to 36 min.", "BoltzTraP2, band interpolation and Boltzmann transport (72 atoms, 18 bands, 539 irreducible k-points): 7 s on 4 vCPUs (AMD EPYC).", "Together these used 9.7 vCPU-hours."]}}